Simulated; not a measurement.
{"material": "amorphous SiO₂/largely crystalline HfO₂ with an oxide layer of 50% Ca and 50% La", "family": "dipole layers between amorphous silica and largely crystalline hafnia", "design": {"dopant": "Ca", "codopant": "La", "share": 50}, "added_cations_1e14_per_cm2": {"Ca": 3.63, "La": 3.63}, "method": "Learned potentials made this structure. NEP89 quenched the two films, and PET-MAD relaxed them, and then, with every mass set to 25 u, melted the middle of the stack at 5000 K, held it at 3200 K for 4.5 ps, cooled it to 1400 K in 9 ps and then to 100 K, and relaxed it. r²SCAN at 500 eV (PAW, Γ point, dipole correction) then relaxed it for up to 12 steps, towards 0.12 eV/Å. Atoms tagged 0 stayed where the potentials put them, and those tagged 2 moved as one body. The undoped stacks' and crystalline oxides' values were calculated beforehand in the DFT code, with the same PAW files. A threshold shift is the vacuum step of a blank, which is the same stack with a layer of HfO₂, less this stack's.", "check_against_measurements": "This method missed its check: for six elements, differences between mean shifts were 0.32 V off, where 0.25 was allowed and predicting no change gives 0.44. That supports a large change's direction, and not its size. The other quantities are unchecked. No measured shift was compared for Ca.", "limits": "There is no silicon channel, gate metal or fixed charge, and the layer was put at the interface by hand. The potentials have no explicit long-range electrostatics. PET-MAD's energies favour large dipoles more than r²SCAN's do, so it probably exaggerates differences between layers. The slab's free faces can set its gap. The melt's height is fixed by an assumed volume for each oxide, which the added thickness mostly repeats.", "note": "This is one small glass. Its step scatters from glass to glass by 0.6 to 1.2 V, depending on the layer, so only the mean of many is a prediction. A state's shares are as the DFT code divides it among the atoms, and another division would give other shares.", "zero_of_the_shifts": "The blank only adds HfO₂ to HfO₂, which should shift nothing, yet its vacuum step lies 0.26 ± 0.05 V from that of the stack with no layer, for an unknown cause. So the zero of these shifts is unsure by about that much, and those from the blank were mostly more negative than the measured ones.", "threshold_shift_of_all_cells_V": {"mean": -0.722, "standard_error": 0.076, "cells": 127, "mean_from_the_stack_with_no_layer": -0.454}, "r2SCAN": {"vacuum_step_hafnia_less_silica_eV": -0.018, "slab_gap_eV": 3.553, "highest_filled_state_shares": {"O": 0.94, "Si": 0.01, "Hf": 0.01, "La": 0.04, "Ca": 0.0}, "lowest_empty_state_shares": {"O": 0.64, "Si": 0.33, "Hf": 0.01, "La": 0.02, "Ca": 0.0}, "threshold_shift_V": -1.642, "largest_force_left_eV_per_angstrom": 0.424, "dopants": {"Ca": {"effective_coordination_number": 4.96, "oxygen_bond_angstrom": 2.378, "share_of_its_oxygens_on_Si": 0.42, "share_of_its_oxygens_on_Hf": 0.63}, "La": {"effective_coordination_number": 5.47, "oxygen_bond_angstrom": 2.405, "share_of_its_oxygens_on_Si": 0.5, "share_of_its_oxygens_on_Hf": 0.5}}, "Si_O_Si_bridges": 41, "oxygens_on_one_Si": 13, "O_O_bonds": 0}, "structure_from_the_learned_potentials": {"cell_angstrom": [10.5, 10.5, 29.0], "elements": "O O O O O O Si O O O O Si O Si O O O O O O Si Si O O O Si O O Si Si O O Si O O O Si Si O O O Si O Si O Si O O O O O Si Si Si O O Si Si O Si O Si O Si O O O Si O O O Si O Hf Hf O O Hf O Hf Hf O O Hf O O Hf O O O O O Hf Hf Hf O O O O O O Hf O Hf O O O Hf O Hf O Hf Hf Hf O O Hf O O O O O O Hf O O O O O O O O Hf O O O Hf Hf O O Hf Hf O O O La Ca O La Ca La O Ca O Ca O O O O La O O", "tags": "011100101001001010101011100101000010110010110100011001110010010011011101122211221122222221111111222122221222111221111121211112221121122121222111111111111111111111", "positions_angstrom": [[5.513, 0.102, 5.487], [9.985, 0.713, 9.921], [9.67, 2.389, 13.606], [6.019, 7.067, 10.381], [1.048, 9.253, 6.25], [4.401, 6.578, 8.375], [4.313, 3.333, 9.513], [0.268, 1.223, 5.446], [5.405, 0.381, 12.57], [9.171, 1.807, 7.432], [7.974, 6.078, 5.318], [5.252, 0.067, 14.212], [6.774, 4.021, 6.296], [9.333, 6.546, 8.059], [1.781, 3.123, 13.449], [2.059, 8.61, 8.564], [7.917, 0.98, 12.138], [5.366, 3.629, 8.377], [9.652, 6.422, 9.677], [2.837, 3.448, 8.937], [5.003, 7.731, 9.327], [8.251, 4.642, 6.096], [3.186, 7.415, 14.906], [7.013, 8.992, 11.863], [3.813, 5.244, 13.737], [6.03, 10.327, 8.501], [4.247, 4.987, 6.333], [6.356, 0.272, 10.026], [10.263, 1.562, 8.584], [2.254, 8.588, 10.151], [8.074, 7.434, 7.504], [4.642, 2.486, 6.078], [9.298, 1.867, 5.812], [9.106, 3.44, 5.374], [10.454, 0.26, 12.378], [2.879, 0.58, 5.986], [6.678, 0.048, 11.618], [0.682, 2.48, 14.446], [4.71, 0.629, 7.96], [7.489, 8.835, 5.391], [3.679, 0.013, 14.451], [4.408, 0.924, 6.37], [10.324, 5.819, 12.314], [0.72, 0.646, 11.019], [7.22, 0.104, 7.447], [4.454, 6.684, 14.197], [5.75, 8.758, 8.264], [9.016, 5.047, 7.485], [2.831, 7.26, 6.43], [1.509, 2.094, 10.891], [1.824, 10.014, 10.756], [1.318, 0.357, 6.366], [1.547, 7.996, 7.156], [1.447, 3.388, 9.88], [4.678, 3.096, 10.979], [1.307, 4.87, 10.444], [7.268, 7.373, 6.071], [4.265, 6.544, 6.753], [4.978, 7.532, 12.86], [5.257, 3.793, 6.765], [1.049, 0.831, 7.903], [6.312, 7.498, 11.928], [5.643, 7.14, 6.111], [7.098, 10.354, 5.835], [5.676, 6.581, 15.257], [3.874, 8.436, 10.265], [0.276, 7.023, 7.439], [9.183, 0.874, 13.189], [7.419, 6.606, 12.605], [0.183, 3.086, 8.949], [8.124, 0.929, 5.174], [0.327, 6.15, 10.841], [7.024, 2.216, 19.105], [0.436, 1.903, 23.396], [0.437, 7.158, 23.394], [5.69, 3.056, 23.817], [0.992, 7.053, 18.49], [2.938, 0.655, 16.248], [9.191, 8.307, 23.819], [9.188, 9.743, 22.29], [0.943, 1.052, 19.375], [1.845, 9.351, 16.417], [2.182, 8.305, 23.82], [7.436, 7.159, 23.399], [7.436, 0.654, 21.809], [3.936, 0.653, 21.807], [2.187, 4.492, 22.297], [5.687, 8.307, 23.826], [9.187, 5.865, 23.767], [5.712, 4.598, 20.167], [9.074, 9.59, 20.264], [1.34, 1.419, 17.367], [7.353, 0.749, 16.067], [2.038, 3.528, 17.343], [8.641, 2.938, 18.14], [0.046, 9.869, 18.233], [7.44, 3.38, 22.002], [3.937, 5.905, 21.812], [0.44, 5.896, 21.814], [3.848, 4.496, 17.935], [0.438, 3.37, 22.005], [3.936, 7.156, 23.398], [5.684, 0.616, 23.764], [2.186, 9.741, 22.289], [9.196, 1.21, 16.841], [0.437, 8.62, 21.996], [2.19, 5.863, 23.768], [5.688, 4.496, 22.293], [7.362, 2.727, 16.511], [7.449, 5.822, 19.708], [0.12, 4.129, 18.16], [5.686, 9.744, 22.295], [9.191, 4.494, 22.296], [7.607, 0.392, 19.63], [5.938, 6.984, 19.281], [9.545, 1.663, 19.466], [0.316, 5.422, 19.701], [5.814, 10.155, 20.16], [2.185, 3.052, 23.825], [9.271, 6.915, 19.549], [3.937, 3.379, 22.008], [3.701, 7.316, 18.174], [2.244, 5.078, 20.141], [4.146, 5.752, 19.481], [7.812, 4.93, 17.899], [9.186, 0.613, 23.763], [3.938, 8.627, 22.01], [0.436, 0.646, 21.811], [2.313, 2.488, 19.307], [4.151, 0.376, 17.715], [7.436, 5.906, 21.815], [9.089, 4.431, 20.221], [10.419, 10.183, 16.229], [9.187, 3.055, 23.822], [5.685, 5.865, 23.767], [0.969, 0.937, 14.878], [7.437, 1.91, 23.392], [0.188, 8.564, 19.629], [7.436, 8.627, 22.008], [2.186, 0.611, 23.761], [3.936, 1.906, 23.393], [2.392, 7.441, 16.768], [1.802, 9.782, 20.134], [9.621, 8.325, 15.949], [6.196, 3.922, 13.959], [9.724, 6.05, 16.676], [7.686, 7.813, 14.61], [6.274, 9.552, 14.926], [4.201, 2.928, 13.422], [1.578, 5.348, 13.991], [5.901, 4.438, 16.212], [3.249, 2.696, 15.937], [5.273, 8.978, 18.332], [1.382, 7.415, 10.827], [4.49, 1.709, 19.65], [8.765, 0.055, 14.521], [7.144, 10.178, 17.733], [8.404, 5.602, 15.023], [5.737, 1.464, 14.919], [8.171, 4.512, 13.125], [0.474, 3.543, 15.635], [1.617, 5.658, 16.324]]}, "structure_after_r2SCAN": {"cell_angstrom": [10.5, 10.5, 29.0], "elements": "O O O O O O Si O O O O Si O Si O O O O O O Si Si O O O Si O O Si Si O O Si O O O Si Si O O O Si O Si O Si O O O O O Si Si Si O O Si Si O Si O Si O Si O O O Si O O O Si O Hf Hf O O Hf O Hf Hf O O Hf O O Hf O O O O O Hf Hf Hf O O O O O O Hf O Hf O O O Hf O Hf O Hf Hf Hf O O Hf O O O O O O Hf O O O O O O O O Hf O O O Hf Hf O O Hf Hf O O O La Ca O La Ca La O Ca O Ca O O O O La O O", "tags": "011100101001001010101011100101000010110010110100011001110010010011011101122211221122222221111111222122221222111221111121211112221121122121222111111111111111111111", "positions_angstrom": [[5.513, 0.102, 5.487], [10.038, 0.729, 9.939], [9.743, 2.76, 13.228], [6.068, 7.163, 10.394], [1.048, 9.253, 6.25], [4.401, 6.578, 8.375], [4.3, 3.606, 9.541], [0.268, 1.223, 5.446], [5.54, 0.485, 12.442], [9.171, 1.807, 7.432], [7.974, 6.078, 5.318], [5.54, 0.825, 14.058], [6.774, 4.021, 6.296], [9.333, 6.546, 8.059], [1.816, 3.829, 13.363], [2.059, 8.61, 8.564], [8.061, 1.14, 11.989], [5.366, 3.629, 8.377], [9.615, 6.484, 9.664], [2.837, 3.448, 8.937], [5.008, 7.741, 9.338], [8.251, 4.642, 6.096], [3.032, 8.167, 14.646], [7.266, 9.161, 11.73], [3.739, 5.999, 13.505], [6.03, 10.327, 8.501], [4.247, 4.987, 6.333], [6.418, 0.377, 9.957], [10.263, 1.562, 8.584], [2.255, 8.631, 10.152], [8.074, 7.434, 7.504], [4.642, 2.486, 6.078], [9.298, 1.867, 5.812], [9.106, 3.44, 5.374], [10.571, 0.422, 12.438], [2.879, 0.58, 5.986], [6.827, 0.196, 11.523], [0.586, 3.225, 14.202], [4.71, 0.629, 7.96], [7.489, 8.835, 5.391], [4.02, 1.283, 14.402], [4.408, 0.924, 6.37], [10.256, 5.98, 12.287], [0.784, 0.72, 11.032], [7.22, 0.104, 7.447], [4.355, 7.39, 14.075], [5.75, 8.758, 8.264], [9.016, 5.047, 7.485], [2.831, 7.26, 6.43], [1.529, 2.185, 10.918], [1.874, 10.079, 10.744], [1.318, 0.357, 6.366], [1.547, 7.996, 7.156], [1.433, 3.448, 9.878], [4.65, 3.654, 11.016], [1.244, 4.953, 10.369], [7.268, 7.373, 6.071], [4.265, 6.544, 6.753], [5.152, 8.1, 12.798], [5.257, 3.793, 6.765], [1.049, 0.831, 7.903], [6.444, 7.731, 11.884], [5.643, 7.14, 6.111], [7.098, 10.354, 5.835], [5.435, 7.396, 15.286], [3.863, 8.425, 10.257], [0.276, 7.023, 7.439], [9.283, 1.195, 13.073], [7.477, 6.85, 12.659], [0.193, 3.086, 8.932], [8.124, 0.929, 5.174], [0.284, 6.228, 10.822], [7.207, 2.989, 19.03], [0.648, 2.735, 23.317], [0.648, 7.99, 23.315], [5.901, 3.888, 23.739], [1.143, 7.864, 18.332], [3.082, 1.564, 16.213], [9.402, 9.14, 23.74], [9.399, 10.575, 22.212], [1.132, 1.881, 19.365], [2.109, 10.211, 16.323], [2.393, 9.137, 23.742], [7.648, 7.991, 23.32], [7.648, 1.486, 21.731], [4.147, 1.486, 21.729], [2.398, 5.324, 22.219], [5.898, 9.139, 23.748], [9.398, 6.697, 23.689], [5.937, 5.481, 20.12], [9.303, 10.412, 20.177], [1.585, 2.37, 17.39], [7.548, 1.517, 15.964], [2.381, 4.384, 17.533], [8.813, 3.669, 18.011], [0.267, 10.707, 18.122], [7.652, 4.212, 21.924], [4.148, 6.737, 21.734], [0.651, 6.728, 21.736], [4.168, 5.236, 18.06], [0.65, 4.203, 21.926], [4.148, 7.988, 23.32], [5.895, 1.448, 23.686], [2.397, 10.573, 22.21], [9.387, 1.969, 16.667], [0.648, 9.452, 21.917], [2.401, 6.695, 23.69], [5.9, 5.328, 22.214], [7.442, 3.465, 16.439], [7.674, 6.653, 19.642], [0.347, 4.89, 18.084], [5.898, 10.576, 22.216], [9.402, 5.326, 22.218], [7.792, 1.16, 19.546], [6.167, 7.785, 19.052], [9.718, 2.454, 19.356], [0.494, 6.248, 19.61], [5.996, 10.93, 20.059], [2.396, 3.885, 23.747], [9.469, 7.744, 19.467], [4.148, 4.211, 21.929], [3.844, 8.085, 18.007], [2.435, 5.944, 20.018], [4.375, 6.64, 19.467], [8.064, 5.655, 17.904], [9.397, 1.445, 23.684], [4.149, 9.459, 21.931], [0.648, 1.478, 21.732], [2.539, 3.29, 19.428], [4.415, 1.315, 17.573], [7.647, 6.738, 21.736], [9.31, 5.278, 20.17], [10.611, 10.866, 16.121], [9.398, 3.887, 23.744], [5.896, 6.697, 23.688], [1.042, 1.806, 14.878], [7.648, 2.742, 23.313], [0.384, 9.39, 19.507], [7.647, 9.459, 21.929], [2.397, 1.443, 23.682], [4.147, 2.738, 23.315], [2.49, 8.192, 16.639], [1.998, 10.594, 20.041], [10.064, 8.928, 15.86], [6.066, 4.764, 14.252], [9.916, 6.69, 16.542], [7.504, 8.438, 14.568], [6.232, 10.301, 15.114], [4.256, 3.703, 13.494], [1.556, 6.037, 13.877], [6.055, 5.419, 16.393], [3.39, 3.625, 15.949], [5.442, 9.814, 18.126], [1.354, 7.487, 10.836], [4.733, 2.524, 19.615], [8.913, 0.547, 14.51], [7.391, 10.935, 17.667], [8.168, 6.438, 15.255], [6.476, 2.15, 14.242], [8.218, 4.89, 13.574], [-0.078, 4.488, 15.022], [1.907, 6.246, 16.318]]}, "run_times": ["melt and quench of 2 cells with the learned potential PET-MAD, 64 runs (162 atoms): 2,109 to 5,651 s each on 4 vCPUs (AMD EPYC, Intel Xeon).", "r²SCAN relaxation, 128 runs (162 atoms): 99 to 1,797 s each on 16 vCPUs (AMD EPYC, Intel Xeon).", "HSE06 single point, 4 runs (162 atoms): 420 to 709 s each on 16 vCPUs (AMD EPYC)."]}